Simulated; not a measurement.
{"formula": "C15H14F2N2O", "space_group": "P2_12_12", "property": "Bader charges", "method": {"name": "r²SCAN+rVV10, with Bader's analysis of the density", "program": "our DFT code", "known_error": "In our tests on over 100 crystals, our DFT code's and VASP's mean charges of an element differed by 0.01 e in the median, and by about 0.3 e at most, in perchlorates, where our DFT code's match a calculation with all the electrons."}, "notes": ["Sites are numbered by element in the order of the structure's list, and are given only where an element's atoms differ by 0.05 e or more.", "A Bader charge is not an oxidation state: in a salt it's usually smaller, and in an alloy it also counts how the atoms share the space.", "Our own script averages the atoms' charges, and gives any maximum of the density on a bond between two like atoms of a non-metal or metalloid to those atoms.", "The remaining notes are on the crystal's structure and ground state.", "In a crystal of molecules, the gap in r²SCAN+rVV10 was typically 35 to 45% narrower than by G₀W₀ in our tests."], "caution": "The crystal's structure or ground state is in some doubt; see the notes after the results.", "structure": {"cell": {"a": 5.936, "b": 23.277, "c": 4.588}, "sites": [["C", "2a", 0, 0, 0.0333], ["C", "4c", 0.0677, 0.5958, 0.6452], ["C", "4c", 0.0711, 0.3018, 0.384], ["C", "4c", 0.1323, 0.6729, 0.3139], ["C", "4c", 0.1383, 0.3798, 0.7234], ["C", "4c", 0.2051, 0.6221, 0.4398], ["C", "4c", 0.2055, 0.3287, 0.5915], ["C", "4c", 0.2108, 0.9093, 0.0607], ["H", "4c", 0.1017, 0.9629, 0.4125], ["H", "4c", 0.121, 0.5557, 0.7439], ["H", "4c", 0.1255, 0.2629, 0.275], ["H", "4c", 0.0782, 0.8794, -0.0067], ["H", "4c", 0.1339, 0.8098, 0.3499], ["H", "4c", 0.1947, 0.4216, 0.1341], ["H", "4c", 0.1362, 0.1032, 0.6247], ["O", "2a", 0, 0, 0.7613], ["N", "4c", 0.1153, 0.9606, 0.1918], ["F", "4c", 0.2653, 0.6982, 0.1117]], "relaxed_in": "r²SCAN+rVV10", "starting_structure": "a measured one from the Crystallography Open Database"}, "values": {"mean_charges_e": {"C": 0.24, "H": 0.12, "O": -1.29, "N": -1.29, "F": -0.7}, "charges_of_unlike_sites_e": {"C1": 1.99, "C2": -0.03, "C3": 0.0, "C4": 0.45, "C5": -0.01, "C6": 0.0, "C7": -0.03, "C8": 0.39, "H1": 0.48, "H2": 0.07, "H3": 0.09, "H4": 0.03, "H5": 0.06, "H6": 0.05, "H7": 0.08}, "mean_basin_volumes_Å3": {"C": 9.8, "H": 5.9, "O": 17.2, "N": 13.4, "F": 16.6}}, "ground_state": {"method": "r²SCAN+rVV10", "program": "our DFT code", "energy_above_hull_meV_per_atom": 231, "magnetic_order": "none"}, "notes_on_the_results": {"notes": ["The basins leave out 3% of the cell, where the density is under 0.001 electrons per bohr³.", "The remaining notes are on the crystal's structure and ground state.", "The crystal's relaxation moved far from the starting structure.", "Its volume ends 7% smaller than in the measured structure from which it began. The calculation leaves out thermal and zero-point expansion."]}, "run_times": {"this_property": ["Our DFT code, r²SCAN+rVV10 single point with Bader charges (68 atoms, 60 k-points): 89 s on 16 vCPUs (Intel Xeon)."]}}